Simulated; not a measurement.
{"formula": "BaNbSbO6", "space_group": "P-31c", "property": "point defect", "of": {"defect": "Nb on Sb's site"}, "method": {"name": "HSE06 supercell at one k-point, with the atoms held where r²SCAN left them after a search in PBEsol, and corrected for its size", "program": "VASP 6.6.1, with our DFT code for the band gap and the permittivities, and pydefect 0.10.1 for the correction"}, "notes": ["Charges from +2 to −2 were calculated, in a supercell of 72 atoms whose images lie 10.7 Å apart. There, at one mean-value k-point, away from Γ, VASP relaxed 15 defect structures with PBEsol, and then, with r²SCAN, the best at each charge that the defect held. A relaxation stops, often at its first step in the second functional, once it is predicted to gain under 4 meV more in the first or 8 meV in the second, and that gain is counted. One that runs out of steps may have up to 50 meV left. The size correction (after Kumagai and Oba) uses a static permittivity of 12.2 to 15.5 by axis.", "An electron that might trap itself beside it wasn't sought.", "The remaining notes are on the crystal's structure and ground state.", "In a wide-gap oxide of Ti, V, Nb, Ta, Mo or W, the gap in r²SCAN is typically 0 to 15% below the measured edge of absorption, by our tests."], "caution": "Some of these results are doubtful; see the notes after them.", "values": {"stable_charges": null, "transition_levels": null}, "structure": {"cell": {"a": 5.368, "c": 11.401}, "sites": [["Ba", "2b", 0, 0, 0], ["Nb", "2c", "1/3", "2/3", 0.25], ["Sb", "2d", "2/3", "1/3", 0.25], ["O", "12i", 0.0012, 0.393, 0.6523]], "relaxed_in": "r²SCAN", "starting_structure": "a calculated one from the Alexandria database"}, "ground_state": {"method": "r²SCAN", "program": "our DFT code", "energy_above_hull_meV_per_atom": 47, "magnetic_order": "none"}, "notes_on_the_results": {"notes": ["VASP then ran HSE06 on three of the defect's structures and on the perfect cell, with the atoms held. Those are the states that were stable in r²SCAN or might become so, with any other spin that lay lowest in PBEsol but that neither of the two could hold, and the hybrid hasn't tested any other charge. The valence-band top is the perfect cell's highest level, moved by r²SCAN's step from its k-point to the true top, and the gap of 4.2 eV is HSE06's by our DFT code. These values leave out spin–orbit coupling, which hardly changes the ground state's gap.", "Its levels in HSE06 aren't settled, since the study in r²SCAN, with self-interaction taken out, traps a hole on it, and the hybrid binds it less than that study does, and by under 0.6 eV if at all, on a structure from that study.", "Counting from the valence-band top, the study from r²SCAN's energies, in the same gap, has (+1/0) at 0.68 eV. That study's energy at a charge of +1 isn't plain r²SCAN's, whose self-interaction tends to spread a carrier. The trapped hole's energy is taken from its orbital, as calculated in the same structure without that carrier. Not all of that study's levels are settled.", "These further numbers aren't settled. By HSE06's own states, at +2, +1 and 0, the metastable (+1/0) lies 0.37 eV above the valence-band top, and (+2/0) lies 0.39 eV above the valence-band top."], "on_the_method": {"known_error": "This sort of defect wasn't checked systematically, but donors' levels deeper than 0.1 eV were 0.3 eV from measured ones on average, and anion vacancies' 0.5 eV."}}, "run_times": {"this_property": ["Our DFT code, r²SCAN single point (18 atoms, 48 k-points): 11 s on 4 vCPUs (AMD EPYC).", "Our DFT code, HSE06 single point (18 atoms, 32 k-points): 29 s on 16 vCPUs (AMD EPYC).", "Our DFT code, r²SCAN single point with band energies (18 atoms, 75 k-points, bands at 4 k-points): 9 s on 4 vCPUs (AMD EPYC).", "Our DFT code, r²SCAN DFPT Γ-point phonons, permittivity and Born charges with their ground state (18 atoms, 48 k-points, further k-points of its own for the field's response): 33 s on 16 vCPUs (AMD EPYC).", "pydefect, finite-size charge corrections, 18 runs: 2 to 5 s each on 4 vCPUs, summing to 46 s.", "Its runs, timed or not, include those on the perfect crystal, and the semilocal search for the defect's structures."]}}